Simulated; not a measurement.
{"kind": "the pinning of a ferroelectric domain wall by a point defect", "material": "AlN", "phase": "wurtzite (P6₃mc), whose non-polar parent has flat hexagonal layers. That phase is assumed, and needn't be the stable one, nor switch in practice", "condition": "a bulk crystal strained across its polar axis, by −2% in both directions, with c relaxed, as in a film", "wall": "180° wall on (10-10), the zigzag inversion boundary IDB*", "defect": "Si in place of Al, with a charge of +1", "site": "at (0.333, 0.667, 0) of the non-polar parent's cell", "method": "Plane-wave PAW DFT at 0 K, with no applied field and no zero-point energy, in our DFT code, whose builds are named with the runs below. The main method is r²SCAN+rVV10, on whose forces the structures were relaxed. The periodic cell has 216 sites and two walls, and is 24 Å long. Its vectors are held at the clean cell's, midway through a step. The defect repeats every 9.1 Å along the wall, one to 92 Å², and every energy is for that area. A uniform background balances its charge, with no correction. Its images make a charged sheet, whose field can attract a wall that is more polarisable than a domain. One wall was put at 4 places, 2.6 Å apart. At each, the defect began on its own site, wherever the switching had carried that, and its diffusion wasn't searched. Deep in a domain the defect lies 7.0 Å or more from either wall. Each time DFT relaxed it, the learned potential PET-MAD then relaxed 11 shaken copies, and DFT tried the lowest other forms that it found, and those from the wall's other places, if any. A wall's stated distance leaves out any slide or lean of under a fifth of a step. At its lowest place, the host's moves and any empty site count from a clean cell whose wall lies only about there, which can shift them by 0.1 Å or more. A climbing elastic band joins each place to the next. It began on the clean wall's path, and on another too where PET-MAD found a lower one from other orders of the moving rows. The wall was held flat, so that all the rows of atoms in one plane reverse together, and PET-MAD proposed the band's steps. A wall that moves row by row meets lower barriers. The values in r²SCAN, PBEsol, LDA and HSE06 are single points on the main method's structures, stretched to each one's own lattice, which tend to agree better than separate relaxations would. Our DFT code's energies are on a shifted 2×2×1 k-mesh, at a cutoff of 540 eV (510 in HSE06). Its search for lower electronic states was on for each of those points, which were closed shells, without spin.", "numerical_checks": "For 55 cases in AlN, GaN and ZnO, a cell of 1.5 or 2 times the area, with longer columns, changed 54 bindings by 0.012 eV on average (7% of their mean size, and 0.15 eV at most, though some under 0.04 eV rose by half or more), and one by 0.22 eV, or 46% (GaN's N vacancy with a charge of +3, which took another form in the wider cell). But the barrier through the defect, less the clean wall's, fell in 46 of the 47 that have one, on average by about 100% of its mean size, and in nine enough to change its sign. For three defects in PbTiO₃, at 2.25 times the area, those two changes were 27% and 87%. For six at HfO₂'s Pbca wall, at twice the area, they were 7% and 104%, and for a charged vacancy the second changed sign. At another of HfO₂'s (010) walls three bindings fell by 8 to 38%, most for a charged vacancy that had held the wall partway through a step. So barriers, and such bindings, hold only for the cell that is named. Other walls of fluorites, and the niobates, hadn't been compared so. In 16 cases VASP's bindings on the same structures differed by 4% on average. Three times as many shaken copies changed none of 15 defects in AlN, HfO₂ and PbTiO₃ by over 1 meV, but shakes can miss a lower form altogether. Only fluorites can have had such starts, and the method says if they did. ", "series": ["The 180° wall on (10-10), the zigzag inversion boundary IDB*, in AlN, a bulk crystal strained across its polar axis, by −2% in both directions, with c relaxed, as in a film, with a defect at (0.333, 0.667, 0) of the non-polar parent's cell, in a supercell of 216 sites, changing the defect", "The 180° wall on (10-10), the zigzag inversion boundary IDB*, in AlN, with Si in place of Al, with a charge of +1, at (0.333, 0.667, 0) of the non-polar parent's cell, changing the biaxial strain"], "lab_check": "No measured barrier or binding energy was found, nor any directly measured wall energy, so those are unchecked. The main method met five of six marks on walls' structure and gap, which were set beforehand. At GaN's (10-10) wall one domain's Ga layers lie 7.5 pm along c from the other's N layers, against a measured 8 ± 1 (7% less), and the wall expands by 4.7 pm, against 0 ± 4, which is the miss (1.7% of the planes' spacing; Labat et al., doi:10.1021/acsnano.5b03857). That plane is lower than (11-20), as is seen. The gap there is unchanged within 0.4%, where luminescence suggests a fall of 0.55% (arXiv:1607.04036). That met its mark only barely, so small changes of a gap shouldn't be trusted. In GaN with 31% Sc, the steps between facing columns are 2% larger for the metals, and 15% smaller for N, than those imaged in a film that its authors modelled at that share (arXiv:2312.08645).", "frame": "The wall lies in the xy plane, with the domain A above it and B below, and a step moves it upwards, so that B grows. From the non-polar parent, A's cations are shifted against its anions towards +x, and B's towards −x, and at a 90° wall both towards +z as well. A row is a line of atoms along x.", "meanings": "The binding energy is how far the lowest of the wall's places lies below the defect deep in the domain that it prefers. It's about zero or negative for a defect that repels the wall. The highest climb is the largest rise from any place to a later one as the wall passes, where steps beyond those calculated are taken to have the clean barrier.", "binding_energy_eV": {"r²SCAN+rVV10": 0.111, "r²SCAN": 0.11, "PBEsol": 0.108, "LDA": 0.109, "HSE06": 0.112}, "energy_deep_in_B_less_that_deep_in_A_eV": {"r²SCAN+rVV10": 0.0, "r²SCAN": 0.0, "PBEsol": 0.0, "LDA": 0.0, "HSE06": 0.0}, "clean_wall's_barrier_eV": {"r²SCAN+rVV10": 3.814, "r²SCAN": 3.798, "PBEsol": 3.561, "LDA": 3.702, "HSE06": 3.769}, "barrier_of_the_step_through_the_defect_upwards_and_downwards_eV": {"r²SCAN+rVV10": [4.272, 4.397], "r²SCAN": [4.261, 4.383], "PBEsol": [3.981, 4.104], "LDA": [4.122, 4.251], "HSE06": [4.246, 4.37]}, "highest_climb_to_pass_the_defect_upwards_and_downwards_eV": {"r²SCAN+rVV10": [4.285, 4.397], "r²SCAN": [4.272, 4.383], "PBEsol": [3.996, 4.104], "LDA": [4.142, 4.251], "HSE06": [4.258, 4.37]}, "agreement": "The methods agree on the sign of the defect's binding energy to the wall, and span 4% of the largest value. The methods agree on the sign of the barrier of the step through the defect, as the mean of its two directions, less the clean wall's, and span 11% of the largest value. The methods agree on the sign of the highest climb to pass the defect, in the harder direction, less the clean wall's barrier, and span 10% of the largest value.", "as_the_wall_passes": {"states": ["defect deep in A", "wall 3.5 Å below the defect", "top of band 1", "wall 0.9 Å below the defect", "top of band 2", "wall 1.8 Å above the defect", "top of band 3", "wall 4.4 Å above the defect", "defect deep in B"], "energies_eV": {"r²SCAN+rVV10": [0.0, 0.046, 3.769, 0.014, 4.285, -0.111, 3.855, -0.02, 0.0], "r²SCAN": [0.0, 0.046, 3.755, 0.011, 4.272, -0.111, 3.839, -0.02, 0.0], "PBEsol": [0.0, 0.041, 3.513, 0.015, 3.996, -0.108, 3.596, -0.018, 0.0], "LDA": [0.0, 0.042, 3.651, 0.02, 4.142, -0.109, 3.737, -0.018, 0.0], "HSE06": [0.0, 0.044, 3.725, 0.012, 4.258, -0.112, 3.808, -0.019, 0.0]}}, "in_r²SCAN+rVV10": {"clean_wall_energy_mJ_per_m2": 281, "single_domain": {"lattice_Å": {"a": 3.042, "c": 5.026}, "tensile_stress_GPa": {"a": -10.6, "c": 0.0}, "change_of_polarisation_as_the_wall_passes_by_Berry_phases_µC_per_cm2": 289.3}, "deep_in_A": {"Si in place of Al": {"distances_to_the_nearest_counter_ions_Å": [1.75, 1.76, 1.76, 1.78, 3.14], "Bader_charge": 3.17}, "furthest_move_of_a_host_atom": "N, by 0.11 Å"}, "deep_in_B": {"Si in place of Al": {"distances_to_the_nearest_counter_ions_Å": [1.75, 1.76, 1.76, 1.78, 3.15], "Bader_charge": 3.16}, "furthest_move_of_a_host_atom": "N, by 0.11 Å"}, "at_the_lowest_of_the_wall's_places": {"Si in place of Al": {"distances_to_the_nearest_counter_ions_Å": [1.74, 1.74, 1.76, 1.77, 3.16], "Bader_charge": 3.18}, "furthest_move_of_a_host_atom": "N, by 0.11 Å"}}, "from_the_last_filled_level_to_the_first_empty_one_on_the_k-mesh_deep_in_A_deep_in_B_and_at_the_lowest_place_eV": {"about": "The charged sheet bends the bands across this cell, which can narrow these by 1 eV or more, and in a squat cell its images can widen them. So they're neither the crystal's gap nor a lone defect's level.", "r²SCAN+rVV10": [5.58, 5.58, 5.51], "HSE06": [6.34, 6.34, 6.27], "with_the_walls_and_no_defect": {"r²SCAN+rVV10": 5.82, "HSE06": 6.58}}, "structure_in_r²SCAN+rVV10": {"about": "The atoms within 3.9 Å of the defect at the lowest of the wall's places, in Å from it.", "atoms": ["Si 0.000 0.000 0.000", "N 0.583 1.435 0.795", "N 0.583 -1.435 0.795", "N 0.587 0.000 -1.658", "N -1.769 0.000 -0.003", "Al -2.486 1.531 0.846", "Al -2.487 -1.531 0.846", "Al -0.007 -1.535 -2.630", "Al -0.007 1.536 -2.631", "Al -0.005 -3.047 -0.006", "Al -0.005 3.047 -0.007", "Al -2.507 0.000 -1.780", "Al 2.544 1.512 0.835", "Al 2.545 -1.513 0.835", "Al 2.526 0.000 -1.757", "N 3.158 0.000 -0.006", "Al 0.700 1.509 2.697", "Al 0.700 -1.509 2.697", "N 0.082 0.000 3.533", "N 0.628 3.040 -1.752", "N 0.628 -3.040 -1.752", "N -1.872 3.041 -0.007", "N -1.872 -3.041 -0.007", "N -1.887 1.521 -2.628", "N -1.887 -1.521 -2.628"]}, "run_times": ["r²SCAN+rVV10 relaxation of the unit cell in our DFT code, with starts or steps proposed by the learned potential PET-MAD, and its Berry phases, 2 runs (4 atoms): 26 to 32 s each on 8 vCPUs (AMD EPYC).", "r²SCAN+rVV10 relaxations and elastic bands of a clean wall in our DFT code, with starts or steps proposed by the learned potential PET-MAD (36 atoms): 352 s on 8 vCPUs (AMD EPYC).", "r²SCAN+rVV10 single points in our DFT code, with a search for lower electronic states (36 atoms): 25 s on 8 vCPUs (AMD EPYC).", "r²SCAN+rVV10 relaxations and elastic bands of the clean wall in the defect's cell, in our DFT code, with starts or steps proposed by the learned potential PET-MAD (216 atoms): 1,679 s on 16 vCPUs (AMD EPYC).", "r²SCAN+rVV10 relaxations of the defect with the wall at one place, in our DFT code, with starts or steps proposed by the learned potential PET-MAD, 6 runs (216 atoms): 116 to 235 s each on 16 vCPUs (AMD EPYC, Intel Xeon).", "r²SCAN+rVV10 relaxations in our DFT code, where the defect's forms at the wall's places differed, from each other's: 8 s on 16 vCPUs (Intel Xeon).", "r²SCAN+rVV10 elastic bands of one step of the wall, in our DFT code, with starts or steps proposed by the learned potential PET-MAD, 3 runs (216 atoms): 677 to 3,109 s each on 16 vCPUs (AMD EPYC, Intel Xeon).", "r²SCAN+rVV10 single points in our DFT code, with a search for lower electronic states, 2 runs (216 atoms): 135 to 605 s each on 16 vCPUs (AMD EPYC).", "r²SCAN relaxation of the unit cell in our DFT code, with starts or steps proposed by the learned potential PET-MAD, and its Berry phases, 2 runs (4 atoms): 22 to 27 s each on 8 vCPUs (AMD EPYC).", "r²SCAN single points in our DFT code, with a search for lower electronic states, 2 runs (216 atoms): 126 to 501 s each on 16 vCPUs (AMD EPYC, Intel Xeon).", "PBEsol relaxation of the unit cell in our DFT code, with starts or steps proposed by the learned potential PET-MAD, and its Berry phases, 2 runs (4 atoms): 20 to 27 s each on 8 vCPUs (AMD EPYC).", "PBEsol single points in our DFT code, with a search for lower electronic states, 2 runs (216 atoms): 75 to 319 s each on 16 vCPUs (AMD EPYC, Intel Xeon).", "LDA relaxation of the unit cell in our DFT code, with starts or steps proposed by the learned potential PET-MAD, and its Berry phases, 2 runs (4 atoms): 17 to 25 s each on 8 vCPUs (AMD EPYC).", "LDA single points in our DFT code, with a search for lower electronic states, 2 runs (216 atoms): 83 to 217 s each on 16 vCPUs (AMD EPYC, Intel Xeon).", "HSE06 relaxation of the unit cell in our DFT code, with starts or steps proposed by the learned potential PET-MAD, 2 runs (4 atoms): 19 to 24 s each on 8 vCPUs (AMD EPYC).", "HSE06 single points in our DFT code, with a search for lower electronic states (216 atoms): 1,929 s on 16 vCPUs (AMD EPYC).", "HSE06 single points in our DFT code, with a search for lower electronic states (216 atoms): 102 s on one H100."]}